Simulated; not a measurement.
{"formula": "C30H32N2O2S2Si2", "space_group": "P-1", "property": "effective masses", "method": {"name": "r²SCAN+rVV10 without spin–orbit coupling or phonons, as the bare bands' conductivity masses, averaged over each edge's carriers at 300 K", "program": "The DFT code and BoltzTraP2 26.3.1"}, "notes": ["A carrier's mass is the harmonic mean over directions.", "The distance to the next band is the least at one k-point, among the states within 0.1 eV of the edge.", "A density-of-states mass gives the effective density of states at 300 K, and can lie under the conductivity mass where a band isn't parabolic.", "Values are capped at 50 mₑ. A heavier mass is only rough, and the interpolation's noise can make it far too light.", "Coordinates of k are in the reciprocal axes of the conventional cell."], "caution": "The crystal's structure or ground state is in some doubt; see the notes after the results.", "values": {"electron_mass_mₑ": 4.3, "electron_masses_by_direction_mₑ": {"along [1−10]": 1.5, "at 19° from the normal to the ab plane": 31, "at 36° from [11−1]": "over 50"}, "electron_density_of_states_mass_mₑ": 7.1, "effective_density_of_conduction_states_at_300_K_per_cm3": 4.7e+20, "conduction_bottom_at": "zone-boundary point k = (0, 0.5, 0)", "distance_to_the_next_conduction_band_eV": 0.57, "hole_mass_mₑ": 8.6, "hole_masses_by_direction_mₑ": {"at 32° from [1−10]": 4.2, "at 23° from [110]": 12, "at 16° from c": 35}, "hole_density_of_states_mass_mₑ": 7.5, "effective_density_of_valence_states_at_300_K_per_cm3": 5.2e+20, "valence_top_at": "near k = (−0.15, 0.24, 0.46)", "distance_to_the_next_valence_band_eV": 0.19}, "structure": {"cell": {"a": 5.524, "b": 11.497, "c": 11.81, "alpha": 98.89, "beta": 98.33, "gamma": 96.85}, "sites": [["N", "2i", 0.2045, 0.4616, 0.4047], ["H", "2i", 0.0624, 0.5959, 0.9394], ["H", "2i", 0.059, 0.8817, 0.8485], ["H", "2i", 0.1262, 0.7251, 0.0497], ["H", "2i", 0.1069, 0.3929, 0.9415], ["H", "2i", 0.075, 0.9919, 0.1035], ["H", "2i", 0.0941, 0.7033, 0.7017], ["H", "2i", 0.1987, 0.0834, 0.2394], ["H", "2i", 0.1097, 0.9148, 0.5554], ["H", "2i", 0.3141, 0.3712, 0.7659], ["H", "2i", 0.3112, 0.5247, 0.1073], ["H", "2i", 0.3925, 0.0118, 0.5778], ["H", "2i", 0.4134, 0.1916, 0.918], ["H", "2i", 0.3704, 0.8857, 0.6463], ["H", "2i", 0.3986, 0.8375, 0.1909], ["H", "2i", 0.4775, 0.81, 0.831], ["H", "2i", 0.4548, 0.9413, 0.0985], ["Si", "2i", 0.1829, 0.0476, 0.7483], ["C", "2i", 0.0275, 0.0449, 0.18], ["C", "2i", 0.0261, 0.1667, 0.6979], ["C", "2i", 0.0179, 0.3439, 0.0003], ["C", "2i", 0.0551, 0.7475, 0.3343], ["C", "2i", 0.0565, 0.5296, 0.3502], ["C", "2i", 0.1512, 0.6513, 0.3731], ["C", "2i", 0.1736, 0.5292, 0.7244], ["C", "2i", 0.2256, 0.6541, 0.7436], ["C", "2i", 0.2712, 0.9565, 0.62], ["C", "2i", 0.346, 0.4674, 0.7796], ["C", "2i", 0.3919, 0.3495, 0.1303], ["C", "2i", 0.4059, 0.5247, 0.4669], ["C", "2i", 0.4381, 0.7136, 0.815], ["C", "2i", 0.4622, 0.1227, 0.8543], ["C", "2i", 0.4396, 0.4735, 0.1482], ["O", "2i", 0.1895, 0.2832, 0.0619], ["S", "2i", 0.4333, 0.6755, 0.4655]], "relaxed_in": "r²SCAN+rVV10", "starting_structure": "a measured one from the Crystallography Open Database"}, "ground_state": {"method": "r²SCAN+rVV10", "program": "dft", "energy_above_hull_meV_per_atom": 285, "magnetic_order": "none"}, "notes_on_the_results": {"notes": ["Electrons, whose edge lies at the zone-boundary point k = (0, 0.5, 0): 1.51 mₑ along [1−10], 31.2 at 19° from the normal to the ab plane and 130 at 36° from [11−1], with a harmonic mean of 4.26. Their density-of-states mass, with all bands and valleys, is 7.06 mₑ. At the edge's own wavevector, the next band lies 1.08 eV higher. Among the states within 0.1 eV of the edge, that vertical distance falls to about 0.57 eV.", "The valence band comes within 0.02 eV of its top at the zone-boundary point k = (0, 0.5, 0) too.", "The remaining notes are on the crystal's structure and ground state.", "Its volume ends 6% smaller than in the measured structure from which it began. The calculation leaves out thermal and zero-point expansion.", "In our tests on crystals of molecules, so narrow a gap in r²SCAN+rVV10 was typically 25 to 40% narrower than HSE06's, which may itself be too narrow."], "on_the_method": {"known_error": "We have no test on crystals of molecules or on bands as narrow as its electrons' and holes', whose masses depend strongly on the functional, and whose real carriers often hop as small polarons."}}, "run_times": {"this_property": ["r²SCAN+rVV10 single point with band energies, 6 runs (70 atoms, 16 k-points): from 17 s (bands at 2 k-points) to 2.4 min (bands at 320 k-points) on 16 vCPUs (Intel Xeon), summing to 8.3 min.", "BoltzTraP2, band interpolation and Boltzmann transport (70 atoms, 3 bands, 576 irreducible k-points): 4 s on 4 vCPUs (AMD EPYC).", "Together these used 2.2 vCPU-hours."]}}